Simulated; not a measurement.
{"material": "amorphous SiO₂/largely crystalline HfO₂ with an oxide layer of Ga", "family": "dipole layers between amorphous silica and largely crystalline hafnia", "design": {"dopant": "Ga", "codopant": null, "share": 50}, "added_cations_1e14_per_cm2": {"Ga": 7.26}, "method": "Learned potentials made this structure. NEP89 quenched the two films, and PET-MAD relaxed them, and then, with every mass set to 25 u, melted the middle of the stack at 5000 K, held it at 3200 K for 4.5 ps, cooled it to 1400 K in 9 ps and then to 100 K, and relaxed it. r²SCAN at 500 eV (PAW, Γ point, dipole correction) then relaxed it for up to 12 steps, towards 0.12 eV/Å. Atoms tagged 0 stayed where the potentials put them, and those tagged 2 moved as one body. The undoped stacks' and crystalline oxides' values were calculated beforehand in the DFT code, with the same PAW files. A threshold shift is the vacuum step of a blank, which is the same stack with a layer of HfO₂, less this stack's.", "check_against_measurements": "This method missed its check: for six elements, differences between mean shifts were 0.32 V off, where 0.25 was allowed and predicting no change gives 0.44. That supports a large change's direction, and not its size. The other quantities are unchecked. No measured shift was compared for Ga.", "limits": "There is no silicon channel, gate metal or fixed charge, and the layer was put at the interface by hand. The potentials have no explicit long-range electrostatics. PET-MAD's energies favour large dipoles more than r²SCAN's do, so it probably exaggerates differences between layers. The slab's free faces can set its gap. The melt's height is fixed by an assumed volume for each oxide, which the added thickness mostly repeats.", "note": "This is one small glass. Its step scatters from glass to glass by 0.6 to 1.2 V, depending on the layer, so only the mean of many is a prediction. A state's shares are as the DFT code divides it among the atoms, and another division would give other shares.", "zero_of_the_shifts": "The blank only adds HfO₂ to HfO₂, which should shift nothing, yet its vacuum step lies 0.26 ± 0.05 V from that of the stack with no layer, for an unknown cause. So the zero of these shifts is unsure by about that much, and those from the blank were mostly more negative than the measured ones.", "threshold_shift_of_all_cells_V": {"mean": 0.137, "standard_error": 0.067, "cells": 128, "mean_from_the_stack_with_no_layer": 0.402}, "r2SCAN": {"vacuum_step_hafnia_less_silica_eV": -1.184, "slab_gap_eV": 3.962, "highest_filled_state_shares": {"O": 0.95, "Si": 0.0, "Hf": 0.05, "Ga": 0.0}, "lowest_empty_state_shares": {"O": 0.57, "Si": 0.04, "Hf": 0.08, "Ga": 0.31}, "threshold_shift_V": -0.186, "largest_force_left_eV_per_angstrom": 0.103, "dopants": {"Ga": {"effective_coordination_number": 4.0, "oxygen_bond_angstrom": 1.856, "share_of_its_oxygens_on_Si": 0.5, "share_of_its_oxygens_on_Hf": 0.54}}, "Si_O_Si_bridges": 40, "oxygens_on_one_Si": 16, "O_O_bonds": 0}, "structure_from_the_learned_potentials": {"cell_angstrom": [10.5, 10.5, 29.0], "elements": "O O Si O O O O Si Si O O Si O O O Si O O Si Si Si O O Si O O O Si O O Si Si O O O O O Si Si O O O Si Si O O Si O O Si O O O O O O O O O Si O Si Si O O O O Si Si O O Si Hf O O O Hf Hf O O O Hf O Hf O Hf Hf O O Hf Hf O O O O Hf O O O O Hf Hf O Hf Hf O O O O O O O O O Hf Hf Hf Hf O O O O O Hf O O Hf O O O O Hf O O O Hf Hf O O O Hf O O O Ga Ga Ga O Ga Ga O O O O O Ga Ga O O Ga O O O O", "tags": "10001011101011000110110111110011001110110101000100010101111001010000100011221212111121222222212221121212211211221112122212211111111212221122122111111111111111111111", "positions_angstrom": [[9.596, 1.698, 11.436], [0.514, 7.755, 8.235], [7.578, 5.099, 6.274], [5.448, 2.96, 7.628], [7.973, 10.358, 10.662], [6.96, 9.418, 6.057], [8.171, 6.202, 11.929], [9.461, 2.864, 12.575], [1.835, 9.66, 10.354], [1.35, 4.02, 5.689], [1.563, 8.346, 16.426], [0.034, 3.964, 6.674], [0.252, 9.942, 10.595], [2.78, 3.235, 14.748], [3.249, 5.728, 5.92], [6.077, 6.374, 8.528], [7.47, 6.648, 5.7], [9.715, 6.123, 9.816], [9.49, 0.457, 10.44], [3.808, 7.034, 6.684], [5.586, 3.269, 10.992], [7.999, 3.023, 13.234], [5.039, 7.69, 5.855], [8.873, 8.871, 16.118], [0.402, 6.606, 12.032], [2.27, 0.174, 14.862], [6.644, 2.195, 10.39], [6.582, 6.033, 11.668], [6.71, 7.757, 7.961], [0.316, 5.029, 7.865], [6.688, 0.579, 9.997], [3.989, 0.995, 10.574], [4.504, 6.445, 8.058], [2.979, 3.756, 7.761], [9.693, 10.21, 15.417], [2.648, 0.347, 11.129], [9.871, 4.221, 11.772], [4.164, 3.02, 8.585], [9.643, 5.781, 11.403], [4.011, 6.178, 15.086], [4.05, 3.232, 5.437], [1.832, 6.013, 9.842], [5.555, 2.891, 6.022], [1.783, 5.516, 18.504], [9.461, 0.794, 8.868], [3.743, 1.508, 8.993], [9.966, 0.881, 7.338], [5.276, 0.026, 10.608], [0.534, 10.145, 7.026], [2.902, 4.169, 6.17], [2.411, 9.718, 8.765], [6.206, 6.338, 10.122], [6.595, 4.036, 5.51], [6.147, 4.44, 11.894], [0.008, 2.388, 7.062], [3.335, 8.58, 13.519], [5.809, 6.915, 12.734], [3.009, 6.014, 12.232], [2.21, 8.259, 11.001], [0.559, 6.25, 8.876], [9.084, 4.483, 6.108], [3.619, 9.847, 14.454], [1.488, 8.949, 7.679], [4.641, 3.903, 9.845], [8.576, 0.774, 6.528], [6.12, 1.372, 5.846], [6.996, 5.216, 7.809], [7.029, 0.372, 6.783], [1.884, 6.702, 11.34], [2.605, 8.134, 6.794], [6.599, 0.377, 8.407], [6.583, 7.89, 6.336], [1.707, 1.886, 18.182], [3.138, 8.997, 20.014], [6.548, 5.526, 23.555], [1.629, 0.278, 21.749], [4.371, 3.753, 19.36], [2.74, 9.025, 22.031], [8.188, 1.962, 19.904], [9.406, 3.777, 21.55], [7.614, 2.171, 15.913], [4.006, 4.297, 16.053], [8.546, 0.789, 17.73], [9.533, 3.587, 19.514], [4.106, 2.028, 23.519], [1.817, 8.94, 18.485], [0.154, 0.275, 23.136], [4.159, 0.279, 21.555], [9.355, 2.028, 23.51], [2.743, 2.028, 22.04], [7.99, 5.526, 22.027], [9.353, 5.531, 23.506], [6.55, 9.021, 23.556], [0.333, 9.061, 19.821], [1.297, 2.026, 23.563], [5.405, 0.273, 23.14], [4.157, 3.775, 21.556], [8.249, 9.006, 19.937], [0.423, 2.293, 16.454], [6.876, 3.774, 21.748], [4.732, 7.339, 19.503], [5.403, 7.273, 23.133], [0.965, 6.892, 18.768], [5.404, 3.774, 23.141], [7.992, 2.025, 22.033], [8.419, 5.554, 19.872], [2.951, 5.445, 19.702], [1.626, 3.776, 21.75], [5.595, 5.439, 19.556], [5.633, 0.565, 17.634], [9.404, 7.275, 21.544], [6.876, 0.275, 21.746], [0.807, 4.229, 18.665], [5.303, 3.438, 14.627], [6.999, 2.042, 18.021], [0.151, 3.776, 23.139], [5.746, 9.114, 17.127], [2.74, 5.528, 22.033], [1.296, 5.529, 23.557], [9.408, 0.28, 21.548], [5.6, 3.971, 17.439], [4.154, 7.274, 21.549], [6.549, 2.022, 23.559], [4.45, 0.384, 19.468], [5.566, 9.163, 19.296], [6.142, 7.199, 17.787], [9.526, 0.068, 19.349], [3.0, 0.234, 18.121], [2.984, 2.108, 19.912], [3.606, 7.786, 17.923], [0.198, 1.863, 19.508], [0.151, 7.276, 23.131], [8.245, 3.678, 18.027], [1.623, 7.276, 21.739], [4.106, 9.024, 23.506], [7.99, 9.025, 22.025], [7.131, 5.433, 17.96], [9.377, 8.793, 17.674], [6.874, 7.275, 21.738], [1.298, 9.023, 23.556], [9.453, 7.443, 19.291], [9.355, 9.027, 23.501], [4.104, 5.529, 23.511], [5.568, 2.17, 19.562], [9.28, 5.936, 15.775], [0.869, 3.416, 14.981], [9.282, 1.435, 16.119], [9.293, 7.653, 15.192], [4.123, 2.256, 13.789], [4.117, 6.943, 13.317], [2.563, 5.581, 17.055], [4.398, 2.266, 11.728], [7.561, 5.109, 15.742], [4.28, 9.054, 15.764], [4.574, 0.533, 13.904], [7.198, 3.562, 14.767], [0.98, 9.999, 15.863], [3.227, 3.204, 17.628], [7.318, 9.258, 16.03], [3.074, 7.329, 16.182], [8.94, 6.298, 17.614], [0.688, 0.076, 17.704], [0.243, 5.056, 15.262], [0.006, 2.438, 13.737]]}, "structure_after_r2SCAN": {"cell_angstrom": [10.5, 10.5, 29.0], "elements": "O O Si O O O O Si Si O O Si O O O Si O O Si Si Si O O Si O O O Si O O Si Si O O O O O Si Si O O O Si Si O O Si O O Si O O O O O O O O O Si O Si Si O O O O Si Si O O Si Hf O O O Hf Hf O O O Hf O Hf O Hf Hf O O Hf Hf O O O O Hf O O O O Hf Hf O Hf Hf O O O O O O O O O Hf Hf Hf Hf O O O O O Hf O O Hf O O O O Hf O O O Hf Hf O O O Hf O O O Ga Ga Ga O Ga Ga O O O O O Ga Ga O O Ga O O O O", "tags": "10001011101011000110110111110011001110110101000100010101111001010000100011221212111121222222212221121212211211221112122212211111111212221122122111111111111111111111", "positions_angstrom": [[9.815, 1.586, 11.418], [0.514, 7.755, 8.235], [7.578, 5.099, 6.274], [5.448, 2.96, 7.628], [7.994, 10.365, 10.673], [6.96, 9.418, 6.057], [8.315, 5.983, 11.962], [9.59, 2.736, 12.534], [1.86, 9.615, 10.348], [1.35, 4.02, 5.689], [1.952, 8.147, 16.247], [0.034, 3.964, 6.674], [0.258, 9.817, 10.532], [3.044, 3.06, 14.558], [3.249, 5.728, 5.92], [6.077, 6.374, 8.528], [7.47, 6.648, 5.7], [9.779, 6.054, 9.872], [9.532, 0.377, 10.416], [3.808, 7.034, 6.684], [5.598, 3.253, 10.97], [8.073, 2.914, 12.991], [5.039, 7.69, 5.855], [9.258, 8.696, 15.882], [0.566, 6.501, 12.035], [2.673, 0.067, 14.792], [6.658, 2.185, 10.363], [6.728, 5.962, 11.641], [6.71, 7.757, 7.961], [0.316, 5.029, 7.865], [6.703, 0.569, 9.994], [4.0, 0.958, 10.546], [4.504, 6.445, 8.058], [2.979, 3.756, 7.761], [10.1, 10.018, 15.187], [2.658, 0.317, 11.118], [10.137, 4.098, 11.824], [4.164, 3.02, 8.585], [9.809, 5.652, 11.448], [4.314, 5.967, 14.879], [4.05, 3.232, 5.437], [1.884, 6.014, 9.765], [5.555, 2.891, 6.022], [2.173, 5.294, 18.333], [9.461, 0.794, 8.868], [3.743, 1.508, 8.993], [9.966, 0.881, 7.338], [5.288, -0.009, 10.572], [0.534, 10.145, 7.026], [2.902, 4.169, 6.17], [2.411, 9.718, 8.765], [6.324, 6.299, 10.106], [6.595, 4.036, 5.51], [6.163, 4.415, 11.879], [0.008, 2.388, 7.062], [3.5, 8.429, 13.423], [6.024, 6.934, 12.673], [3.203, 5.939, 12.055], [2.28, 8.227, 10.984], [0.559, 6.25, 8.876], [9.084, 4.483, 6.108], [3.958, 9.675, 14.314], [1.488, 8.949, 7.679], [4.648, 3.904, 9.839], [8.576, 0.774, 6.528], [6.12, 1.372, 5.846], [6.996, 5.216, 7.809], [7.029, 0.372, 6.783], [2.012, 6.65, 11.277], [2.605, 8.134, 6.794], [6.599, 0.377, 8.407], [6.583, 7.89, 6.336], [2.124, 1.653, 18.005], [3.58, 8.737, 19.811], [7.008, 5.288, 23.349], [2.089, 0.04, 21.543], [4.804, 3.522, 19.148], [3.2, 8.787, 21.825], [8.624, 1.698, 19.678], [9.865, 3.538, 21.344], [7.962, 1.984, 15.684], [4.329, 4.097, 15.877], [9.038, 0.638, 17.439], [9.938, 3.352, 19.305], [4.565, 1.79, 23.313], [2.251, 8.721, 18.305], [0.613, 0.036, 22.93], [4.619, 0.04, 21.349], [9.814, 1.789, 23.304], [3.202, 1.79, 21.834], [8.45, 5.287, 21.821], [9.812, 5.292, 23.3], [7.009, 8.783, 23.349], [0.745, 8.844, 19.596], [1.756, 1.788, 23.357], [5.864, 0.034, 22.934], [4.616, 3.537, 21.35], [8.678, 8.789, 19.722], [0.834, 2.094, 16.311], [7.335, 3.535, 21.542], [5.166, 7.109, 19.3], [5.863, 7.035, 22.927], [1.373, 6.674, 18.592], [5.863, 3.536, 22.935], [8.451, 1.787, 21.827], [8.864, 5.321, 19.666], [3.366, 5.213, 19.495], [2.086, 3.538, 21.544], [6.02, 5.202, 19.365], [6.08, 0.307, 17.443], [9.863, 7.036, 21.338], [7.336, 0.036, 21.54], [1.204, 4.011, 18.496], [5.566, 3.186, 14.487], [7.45, 1.79, 17.77], [0.611, 3.538, 22.932], [6.152, 8.871, 16.913], [3.2, 5.289, 21.827], [1.755, 5.29, 23.351], [9.867, 0.041, 21.342], [5.959, 3.807, 17.209], [4.614, 7.035, 21.343], [7.008, 1.784, 23.353], [4.909, 0.164, 19.264], [5.991, 8.936, 19.099], [6.597, 6.997, 17.625], [9.938, -0.143, 19.097], [3.44, 0.001, 17.94], [3.431, 1.879, 19.709], [4.048, 7.548, 17.702], [0.626, 1.634, 19.321], [0.611, 7.037, 22.924], [8.632, 3.46, 17.829], [2.082, 7.038, 21.532], [4.566, 8.785, 23.299], [8.45, 8.786, 21.819], [7.526, 5.206, 17.758], [9.762, 8.591, 17.438], [7.334, 7.037, 21.532], [1.757, 8.784, 23.349], [9.866, 7.228, 19.064], [9.815, 8.788, 23.295], [4.564, 5.29, 23.305], [6.01, 1.956, 19.322], [9.625, 5.765, 15.554], [1.186, 3.243, 14.874], [9.686, 1.31, 15.734], [9.65, 7.468, 14.95], [4.351, 2.024, 13.678], [4.313, 6.821, 13.17], [2.902, 5.366, 16.865], [4.423, 2.22, 11.681], [7.9, 4.927, 15.542], [4.686, 8.859, 15.554], [4.902, 0.327, 13.68], [7.433, 3.388, 14.616], [1.358, 9.798, 15.705], [3.61, 2.983, 17.43], [7.7, 9.069, 15.796], [3.423, 7.105, 16.003], [9.341, 6.075, 17.394], [1.115, -0.152, 17.525], [0.589, 4.901, 15.016], [-0.062, 2.265, 13.875]]}, "run_times": ["melt and quench of 2 cells with the learned potential PET-MAD, 64 runs (164 atoms): 2,658 to 6,344 s each on 4 vCPUs (AMD EPYC, Intel Xeon).", "r²SCAN relaxation, 128 runs (164 atoms): 89 to 1,094 s each on 16 vCPUs (AMD EPYC, Intel Xeon).", "HSE06 single point, 4 runs (164 atoms): 358 to 728 s each on 16 vCPUs (AMD EPYC, Intel Xeon)."]}